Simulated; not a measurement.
{"formula": "Sr2Mn2SnO8", "space_group": "C2/m", "property": "Mössbauer parameters", "of": {"nucleus": "119Sn"}, "method": {"name": "r²SCAN", "program": "dft", "known_error": "In our tests its isomer shifts missed 27 measured ones by 0.12 mm/s on average, and its splittings were typically a quarter off, and too large for tin(II)."}, "notes": ["Those differ slightly, which adds to the error of any difference between the runs, and can by itself fail a check.", "The parameters are for atoms at rest. Velocities are for the γ ray of 23.87 keV. They are calculated without the U, on the structure and in the magnetic order that r²SCAN+U gave. The splitting has the sign of eQVzz, for the excited level's tabulated quadrupole moment Q of −132 mb (Stone, IAEA, INDC(NDS)-0833, 2021).", "The hyperfine field rests on the calculated magnetic order, leaves out its orbital and dipolar parts, and isn't given as a value. At Sb in Pd₂MnSb it was 15% too large (Phys. Rev. C 13, OSTI 7362589).", "The isomer shift is against CaSnO₃ or SnO₂, from the density at the nucleus by a straight line that is fitted to the measured shifts of 27 sites. How well it ranks similar crystals hasn't been tested.", "Spin–orbit coupling is left out, which can move the gradients at and beside Sn. In our tests it moved some heavy elements' by next to nothing, and Bi's in Bi₂Se₃ by over half.", "The gradients are those of the magnetic state, whose order, uneven filling of the orbitals or slight distortion can give a site a gradient or an asymmetry that the structure's symmetry forbids.", "Where the asymmetry is near 1, the signs and Vzz's axis say little.", "The remaining notes are on the crystal's structure and ground state.", "In our tests on oxides, the gap in r²SCAN with a U missed measured ones by 0.5 eV on average, and was about as often too wide as too narrow.", "r²SCAN+U can choose the wrong magnetic order, or give one to a crystal that really has none."], "values": {"sites": {"Sn": {"isomer_shift_mm_per_s": 0.27, "quadrupole_splitting_mm_per_s": -1.08, "Vzz_1e21_V_per_m2": 11.6, "asymmetry": 0.88, "Vzz_axis": "at 76° to its shortest bond (to O)", "contact_hyperfine_field_T": null}}}, "structure": {"cell": {"a": 11.716, "b": 5.927, "c": 5.321, "beta": 109.77}, "sites": [["Sr", "4i", 0.2775, 0, 0.3213], ["Mn", "4g", 0, 0.2605, 0], ["Sn", "2c", 0, 0, 0.5], ["O", "4i", 0.0936, 0, 0.9122], ["O", "4i", 0.405, 0, 0.0445], ["O", "8j", 0.0973, 0.2323, 0.368]], "relaxed_in": "r²SCAN+U (U = 1.7 eV on Mn)", "starting_structure": "a calculated one from the Open Quantum Materials Database"}, "ground_state": {"method": "r²SCAN+U", "program": "dft", "energy_above_hull_meV_per_atom": 53, "magnetic_order": "antiferromagnetic"}, "notes_on_the_results": {"notes": ["At Sn the calculation gives a contact hyperfine field of zero.", "By Löwdin's projections, Sn's valence shell holds 0.83 s and 1.48 p electrons, of which the p orbital along the axis of Vzz holds 0.46 electrons, and the two across it 0.51 each on average. These counts move charge from anions to cations, so they compare only between sites with like neighbours, and to about 0.03 electron. In our tests an imbalance of under 0.2 electron followed the gradient poorly. In a few test crystals an s electron was worth about +3.6 mm/s of shift, and a p electron −0.4."]}, "run_times": {"this_property": ["r²SCAN single point, 2 runs (26 atoms, spin-polarised): 7 s (30 k-points) and 17 s (120 k-points) on 16 vCPUs (AMD EPYC).", "r²SCAN single point with electric field gradients (26 atoms, 120 k-points, spin-polarised): 20 s on 16 vCPUs (AMD EPYC).", "r²SCAN single point (26 atoms, 120 k-points, spin-polarised): 33 s on 16 vCPUs (AMD EPYC).", "Together these used 21 vCPU-minutes."]}}